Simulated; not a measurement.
{"formula": "RbCaTiF6", "space_group": "Imma", "property": "refractive index and optical absorption", "method": {"name": "r²SCAN+U by independent particles, moved to HSE06's gap, without excitons, local fields, phonons or spin–orbit coupling", "program": "dft", "known_error": "We have no test on magnets, and in our tests on 54 other crystals with direct gaps over 1.2 eV, it missed the refractive index measured below the gap by 3% on average."}, "notes": ["In a magnet one shift for all transitions is crude, and those within an ion's own shell, which colour many such crystals, are missing.", "The onsets share the error of HSE06's gap. In our tests on 44 magnetic insulators of 3d metals, HSE06 missed the measured gap, mostly an edge of absorption, by 0.7 eV on average, and was usually too wide.", "Coordinates of k are in the reciprocal axes of the conventional cell.", "The remaining notes are on the crystal's structure and ground state.", "In our tests on five chlorides and bromides, the gap in r²SCAN with a U was up to 1.5 eV too narrow. We have tested no fluoride, whose gap may be several eV too narrow.", "r²SCAN+U can choose the wrong magnetic order, or give one to a crystal that really has none.", "A U can give moments to a compound with one d electron that really has none, as it does the metal SrVO₃, and VO₂, whose ions really pair."], "caution": "Some of these results are doubtful; see the notes after them.", "values": {"refractive_index_at_long_wavelengths": 1.47, "electronic_permittivity": 2.15, "refractive_index_at_589_nm": 1.48, "refractive_index_at_589_nm_by_polarisation": {"along a": 1.46, "along b": 1.49, "along c": 1.48}, "birefringence_at_long_wavelengths": 0.031, "birefringence_at_589_nm": 0.032, "abbe_number": 72, "onset_of_direct_absorption_at_1_per_μm_eV": 5.49, "onset_above_band_gap_eV": 2.19, "onset_of_direct_absorption_at_10_per_μm_eV": 7.92, "direct_absorption_at_589_nm_per_μm": 0, "efficiency_of_an_ideal_solar_cell_0.5_μm_thick_by_direct_absorption_percent": 0.2}, "structure": {"cell": {"a": 7.429, "b": 7.596, "c": 10.23}, "sites": [["Rb", "4e", 0, 0.25, 0.6], ["Ca", "4a", 0, 0, 0], ["Ti", "4c", 0.25, 0.25, 0.25], ["F", "4e", 0, 0.25, 0.1747], ["F", "4e", 0, 0.25, 0.8907], ["F", "16j", 0.225, 0.0647, 0.3801]], "relaxed_in": "r²SCAN+U (U = 1.4 eV on Ti)", "starting_structure": "a calculated one from the Alexandria database"}, "ground_state": {"method": "r²SCAN+U", "program": "dft", "energy_above_hull_meV_per_atom": 55, "magnetic_order": "ferromagnetic", "kind_of_order_is_decided_in_this_method": false}, "notes_on_the_results": {"notes": ["Every transition is moved up by 1.21 eV, which makes the least direct gap 3.29 eV, as in HSE06. That is also its band gap.", "The transition across r²SCAN+U's least direct gap, at the zone-boundary point k = (0, 0, 1), is forbidden or nearly so: its Kane energy 2|p|²/m is under 0.01 eV. No transition at that point up to 3.0 eV higher has a mean Kane energy of 1 eV.", "Direct absorption that is under 1 per μm, but can still matter in a thick piece, begins at the least direct gap of 3.29 eV.", "Some polarisation reaches 1 per μm at 3.63 eV, but from 3.66 to 5.29 eV none does, and only at 7.60 eV do they all. By axis, it is first reached at 3.63 eV along a, 7.38 eV along b and 7.60 eV along c. In between, the strongest absorption falls back to 0.00 per μm, at 3.98 eV.", "Up to 10 eV, the mean ε₂, smoothed by 0.1 eV, has a peak of 1.0 at 8.6 eV.", "A weaker band lies below the main absorption, and the onset at 1 per μm may be either's.", "The remaining notes are on the crystal's structure and ground state.", "The magnetic order is undecided, since the lowest states are too close to rank with confidence."]}, "run_times": {"this_property": ["HSE06 single point with band energies (18 atoms, 3×3×3 k-mesh, bands at 6 k-points, spin-polarised): 54 s on 16 vCPUs (Intel Xeon).", "r²SCAN+U single point with independent-particle optics (18 atoms, 128 k-points, 154 bands, k·p interpolation between the k-points, spin-polarised): 1.7 min on 16 vCPUs (Intel Xeon).", "r²SCAN+U single point with independent-particle optics (18 atoms, 128 k-points, 1 k-point for the optics, 47 empty bands, spin-polarised): 60 s on 16 vCPUs (Intel Xeon).", "Together these used 57 vCPU-minutes."]}}